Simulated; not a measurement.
{"formula": "Ba2BiSnTe5", "space_group": "Cmc2_1", "property": "relaxed structure and formation energy", "method": {"name": "r²SCAN+rVV10", "program": "dft"}, "notes": ["A learned potential took the relaxation's first steps, and DFT finished it. No distortion of lower symmetry was looked for, except any that an order of spins or orbitals brings, so the crystal may be unstable against one.", "The values with spin–orbit coupling rest on a further run, with no atom moved. All the others leave it out. In our tests on four compounds of Pb, formation energies lay 0.12 eV per atom below measured enthalpies on average without the coupling, and 0.03 below with it.", "The hull is built from a list of measured and predicted phases of these elements, in the same method. Most of those were relaxed by a learned potential and then loosely by DFT, which in a few left the potential's cell as it was.", "Without spin–orbit coupling, which lowers free atoms of Tl, Pb, Bi and Po, the cohesive energy is too high.", "The states at the Fermi level are averaged over about 0.1 eV.", "A label such as Ba1 counts that element's sites, in the structure's order.", "Our list of phases has no other structure of this formula, so none was compared."], "structure": {"cell": {"a": 4.86, "b": 20.261, "c": 13.617}, "sites": [["Ba", "4a", 0, 0.1135, 0], ["Ba", "4a", 0, 0.1252, 0.3749], ["Bi", "4a", 0, 0.2157, 0.6626], ["Sn", "4a", 0, 0.4391, 0.2373], ["Te", "4a", 0, 0.0467, 0.6297], ["Te", "4a", 0, 0.2846, 0.0164], ["Te", "4a", 0, 0.3084, 0.3229], ["Te", "4a", 0, 0.3606, 0.6854], ["Te", "4a", 0, 0.4973, 0.9203]], "relaxed_in": "r²SCAN+rVV10", "before_relaxation": {"source": "a calculated one from the Alexandria database", "space_group": "Cmc2_1", "cell": {"a": 4.852, "b": 20.664, "c": 13.887}, "sites": [["Ba", "4a", 0, 0.1124, 0], ["Ba", "4a", 0, 0.1268, 0.3725], ["Bi", "4a", 0, 0.2154, 0.6595], ["Sn", "4a", 0, 0.4395, 0.2341], ["Te", "4a", 0, 0.0499, 0.6189], ["Te", "4a", 0, 0.2817, 0.0131], ["Te", "4a", 0, 0.3097, 0.3187], ["Te", "4a", 0, 0.3595, 0.6842], ["Te", "4a", 0, 0.4966, 0.917]]}}, "values": {"formation_energy_eV_per_atom": -1.069, "energy_above_hull_meV_per_atom": 23, "cohesive_energy_eV_per_atom": 3.62, "band_gap_eV": 0.0, "states_at_fermi_level_per_eV_per_atom": 0.2, "unenhanced_sommerfeld_coefficient_mJ_per_K2_per_mol_of_atoms": 0.48, "density_g_per_cm3": 6.14, "volume_Å3_per_atom": 37.25, "magnetic_order": "none", "formation_energy_with_spin_orbit_eV_per_atom": -1.046, "band_gap_with_spin_orbit_eV": 0.0, "states_at_fermi_level_with_spin_orbit_per_eV_per_atom": 0.27, "dimensions_of_bonding": 3, "is_polar": true, "nearest_neighbours_Å": {"Sn–Te": 2.81, "Bi–Te": 2.95, "Ba–Te": 3.47}, "neighbours": {"Ba1 and Ba2": "8 Te at 3.47 to 3.82 Å", "Bi": "6 Te at 2.95 to 3.45 Å [BiTe₆ octahedron, uneven bonds, angles 81 to 101°]", "Sn": "4 Te (1 at 2.81, 2 at 2.85 and 1 at 2.89 Å) [SnTe₄ tetrahedron, angles 94 to 117°]", "Te1": "2 Sn at 2.85 Å (117° apart), 1 Bi at 3.45 Å and 2 Ba at 3.70 and 3.82 Å", "Te2": "2 Bi at 3.14 Å (101° apart) and 3 Ba (1 at 3.47 and 2 at 3.60 Å)", "Te3": "1 Sn at 2.89 Å, 2 Bi at 3.30 Å and 3 Ba (2 at 3.77 and 1 at 3.78 Å)", "Te4": "1 Bi at 2.95 Å and 4 Ba (2 at 3.54 and 2 at 3.56 Å)", "Te5": "1 Sn at 2.81 Å and 4 Ba (2 at 3.53 and 2 at 3.55 Å)"}, "lowest_mixture_of_other_formulas": [{"formula": "BaBiTe3", "space_group": "P2_12_12_1", "share_of_atoms": 0.556, "formation_energy_eV_per_atom": -1.007, "structure_is_from": "OQMD"}, {"formula": "BaTe", "space_group": "Fm-3m", "share_of_atoms": 0.222, "formation_energy_eV_per_atom": -2.114, "structure_is_from": "the Materials Project"}, {"formula": "SnTe", "space_group": "Fm-3m", "share_of_atoms": 0.222, "formation_energy_eV_per_atom": -0.283, "structure_is_from": "the Materials Project"}], "energy_above_that_mixture_meV_per_atom": 23}, "notes_on_the_results": {"notes": ["Through its 8 Te, Ba1 shares faces with 3 Ba, edges with 3 Ba, 3 Bi and 2 Sn, and corners with 4 Ba, 3 Bi and 2 Sn. Through its 8 Te, Ba2 shares faces with 3 Ba and 1 Bi, edges with 3 Ba and 2 Bi, and corners with 4 Ba, 2 Bi and 5 Sn. Through its 6 Te, Bi shares a face with 1 Ba, edges with 5 Ba, 2 Bi and 2 Sn, and corners with 5 Ba. Through its 4 Te, Sn shares edges with 2 Ba and 2 Bi, and corners with 7 Ba and 2 Sn (Sn–Te–Sn 117°).", "The formation energy is relative to bcc Ba, rhombohedral Bi, grey Sn and trigonal Te.", "No moments survive from a start with parallel spins.", "Its electrons could fill whole bands, but these overlap the next by at least 1.30 eV."], "on_the_method": {"known_error": "On compounds with a large volume per atom in our tests, it missed measured formation enthalpies by 0.06 eV per atom and volumes by 1.7% on average. Its competing phases and elements may have used any of our builds. Put on one zero, their energies agreed within 0.13 meV per atom in nine of ten, but about one magnetic run in fifty ended in another state."}}, "run_times": {"relaxation_and_ground_state": ["The learned potential PET-MAD, first guess at the structure, which DFT may not use (18 atoms): 12 s on 4 vCPUs (AMD EPYC).", "r²SCAN+rVV10 single point (18 atoms, 20 k-points, spin-polarised): 76 s on 4 vCPUs (Intel Xeon).", "r²SCAN+rVV10 single point, 2 runs (18 atoms, 81 k-points, light settings): 14 s and 33 s (spin-polarised) on 16 vCPUs (Intel Xeon).", "r²SCAN+rVV10 relaxation, 2 runs (18 atoms): 89 s (81 k-points, 10 steps) and 2.0 min (144 k-points, 6 steps) on 16 vCPUs (Intel Xeon).", "r²SCAN+rVV10 single point with band energies (18 atoms, 80 k-points, bands at 99 k-points): 1.8 min on 16 vCPUs (Intel Xeon).", "r²SCAN+rVV10 single point with density of states (18 atoms, 48 k-points, 384-point k-mesh for the density of states): 61 s on 16 vCPUs (Intel Xeon).", "r²SCAN+rVV10+SOC single point with density of states (18 atoms, 48 k-points, 384-point k-mesh for the density of states): 3.4 min on 16 vCPUs (Intel Xeon).", "Together these used 2.9 vCPU-hours."]}}